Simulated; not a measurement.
{"formula": "Cs2AgCrS4", "space_group": "Fddd", "property": "relaxed structure and formation energy", "method": {"name": "r²SCAN+rVV10", "program": "dft"}, "notes": ["A learned potential took the relaxation's first steps, and DFT finished it. No distortion of lower symmetry was looked for, except any that an order of spins or orbitals brings, so the crystal may be unstable against one.", "The hull is built from a list of measured and predicted phases of these elements, in the same method. Most of those were relaxed by a learned potential and then loosely by DFT, which in a few left the potential's cell as it was.", "In our tests the cohesive energies of 22 transition metals missed by 0.4 eV per atom on average, and a compound carries its elements' errors in proportion.", "The states at the Fermi level are averaged over about 0.1 eV.", "The formation energy is relative to bcc Cs, fcc Ag, antiferromagnetic bcc Cr and orthorhombic S₈.", "Our list of phases has no other structure of this formula, so none was compared.", "Without a U, r²SCAN+rVV10 can turn an insulating sulfide or selenide with moments into a metal, as r²SCAN did GaV₄S₈ in our tests, though most such metals had no gap in HSE06 either.", "r²SCAN+rVV10 can give a metal moments that are too large, or that the real one lacks, and can choose the wrong order."], "structure": {"origin_choice": 2, "cell": {"a": 5.848, "b": 13.588, "c": 23.651}, "sites": [["Cs", "16g", 0.125, 0.125, 0.301], ["Ag", "8a", 0.125, 0.125, 0.125], ["Cr", "8b", 0.125, 0.125, 0.625], ["S", "32h", 0.0794, 0.2814, 0.822]], "relaxed_in": "r²SCAN+rVV10", "before_relaxation": {"source": "a calculated one from the Alexandria database", "space_group": "Fddd", "origin_choice": 2, "cell": {"a": 5.891, "b": 14.135, "c": 24.393}, "sites": [["Cs", "16g", 0.125, 0.125, 0.302], ["Ag", "8a", 0.125, 0.125, 0.125], ["Cr", "8b", 0.125, 0.125, 0.625], ["S", "32h", 0.0773, 0.2844, 0.8231]]}}, "values": {"formation_energy_eV_per_atom": -0.917, "energy_above_hull_meV_per_atom": 70, "cohesive_energy_eV_per_atom": 3.51, "band_gap_eV": 0.0, "states_at_fermi_level_per_eV_per_atom": 0.54, "unenhanced_sommerfeld_coefficient_mJ_per_K2_per_mol_of_atoms": 1.27, "density_g_per_cm3": 3.92, "volume_Å3_per_atom": 29.37, "magnetic_order": "ferromagnetic", "kind_of_order_is_decided_in_this_method": true, "net_moment_μB_per_formula_unit": 1.0, "dimensions_of_bonding": 3, "is_polar": false, "nearest_neighbours_Å": {"Cr–S": 2.15, "Ag–S": 2.49, "Cs–S": 3.44}, "neighbours": {"Cs": "8 S at 3.44 to 3.87 Å", "Ag": "4 S at 2.49 Å and 2 Cr at 2.92 Å [AgS₄ tetrahedron, angles 92 to 119°]", "Cr": "4 S at 2.15 Å and 2 Ag at 2.92 Å [CrS₄ tetrahedron]", "S": "1 Cr at 2.15 Å, 1 Ag at 2.49 Å (Cr–S–Ag 78°) and 4 Cs at 3.44 to 3.87 Å"}, "lowest_mixture_of_other_formulas": [{"formula": "CsCr3S5", "space_group": "C2/m", "share_of_atoms": 0.3, "formation_energy_eV_per_atom": -1.2, "structure_is_by_analogy": true}, {"formula": "Cs2S3", "space_group": "Cmc2_1", "share_of_atoms": 0.25, "formation_energy_eV_per_atom": -1.021, "structure_is_from": "the Materials Project"}, {"formula": "CsAg3S2", "space_group": "C2/m", "share_of_atoms": 0.25, "formation_energy_eV_per_atom": -0.513, "structure_is_from": "the Materials Project"}, {"formula": "Cs3CrS4", "space_group": "Pnma", "share_of_atoms": 0.2, "formation_energy_eV_per_atom": -1.216, "structure_is_from": "Alexandria"}], "energy_above_that_mixture_meV_per_atom": 70}, "notes_on_the_results": {"notes": ["Through its 4 S, Ag shares edges with 2 Cr. Through its 4 S, Cr shares edges with 2 Ag. That count leaves out Cs."], "on_the_method": {"known_error": "On compounds with a large volume per atom in our tests, it missed measured formation enthalpies by 0.06 eV per atom and volumes by 1.7% on average. Its competing phases and elements may have used any of our builds. Put on one zero, their energies agreed within 0.13 meV per atom in nine of ten, but about one magnetic run in fifty ended in another state."}}, "run_times": {"relaxation_and_ground_state": ["The learned potential PET-OMat, first guess at the structure, which DFT may not use (16 atoms): 7 s on 4 vCPUs (Intel Xeon).", "r²SCAN+rVV10 single point (16 atoms, 20 k-points, spin-polarised): 26 s on 4 vCPUs (Intel Xeon).", "r²SCAN+rVV10 single point, 16 runs: from 11 s (16 atoms, 160 k-points, light settings) to 3.0 min (32 atoms, 80 k-points, spin-polarised, light settings) on 16 vCPUs, summing to 17 min.", "r²SCAN+rVV10 relaxation (16 atoms, 80 k-points, spin-polarised, 6 steps): 62 s on 16 vCPUs (Intel Xeon).", "r²SCAN+rVV10 single point with band energies, 2 runs (16 atoms, 240 k-points, spin-polarised): 29 s (bands at 27 k-points) and 1.9 min (bands at 130 k-points) on 16 vCPUs.", "Together these used 5.5 vCPU-hours."]}}